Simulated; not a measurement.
{"formula": "Rb2ZrIBr5", "space_group": "I4mm", "property": "orbital make-up of the electronic states", "method": {"name": "r²SCAN+rVV10, with Löwdin's projections of the states", "program": "our DFT code", "known_error": "In our tests on 61 crystals, our DFT code and VASP agreed within 0.05 eV on a centre and 1 point on a share nine times in ten, but another choice of orbitals often changes a share by 10 to 60% of itself, and typically moves a centre by 0.1 eV, or by 0.3 for an early metal's d and 0.7 for a metal's p."}, "notes": ["Our DFT code projects the states on free atoms' orbitals, made orthogonal by Löwdin's method, and our own script averages over energy, so counts and shares are approximate.", "A shell's centre is the mean energy of the middle 80% of its filled states, over all its element's atoms, and its marks are the means around their 10% and 90% points. Its count includes its share of the bonds, so a formally empty shell has one too.", "Energies are from the valence-band top, and states are counted down to −17 eV. A shell may have gaps between its marks, so its centre is a mean and needn't be a level. Weight in a distant band can pull a mark far out, and the centre too.", "The shares of the highest filled and the lowest empty state are means over any states that are degenerate with them. Those within 0.3 eV can differ, since a flatter band nearby can outweigh that state.", "The rest of the states lies in shells that aren't named, such as most elements' outer s, or in no orbital, as between the atoms. Most metals' empty p shells aren't projected on, so their neighbours' counts and shares take in part of that weight.", "These states are calculated without spin–orbit coupling, which would split Br 4p, I 5p and Rb 4p.", "The remaining notes are on the crystal's structure and ground state.", "The gap of a halide in r²SCAN+rVV10 is typically 25 to 35% too narrow, by our tests.", "With spin–orbit coupling a gap in r²SCAN+rVV10 is usually too narrow, so it needn't be nearer the real one than the gap without."], "values": {"filled_shells": {"Rb 4p": {"electrons_per_atom": 6.0, "centre_eV": -9.88, "lower_mark_eV": -9.9, "upper_mark_eV": -9.8}, "Zr 4d": {"electrons_per_atom": 2.5, "centre_eV": null, "lower_mark_eV": null, "upper_mark_eV": -1.8}, "I 5p": {"electrons_per_atom": 5.4, "centre_eV": -1.1, "lower_mark_eV": -2.7, "upper_mark_eV": -0.2}, "Br 4p": {"electrons_per_atom": 5.5, "centre_eV": -1.9, "lower_mark_eV": -3.1, "upper_mark_eV": -0.7}}, "shares_within_0.3_eV_of_the_valence_band_top_percent": {"I 5p": 60, "Br 4p": 38, "Zr 4d": 1, "the rest": 1}, "shares_within_0.3_eV_of_the_conduction_band_bottom_percent": {"Zr 4d": 79, "Br 4p": 13, "I 5p": 2, "the rest": 5}, "shares_of_the_highest_filled_state_percent": {"I 5p": 63, "Br 4p": 37, "the rest": 1}, "shares_of_the_lowest_empty_state_percent": {"Zr 4d": 82, "Br 4p": 10, "I 5p": 1, "the rest": 7}}, "structure": {"cell": {"a": 7.556, "c": 10.971}, "sites": [["Rb", "4b", 0, 0.5, 0], ["Zr", "2a", 0, 0, 0.247], ["I", "2a", 0, 0, 0.5095], ["Br", "2a", 0, 0, 0.0074], ["Br", "8c", 0.2452, 0.2452, 0.2531]], "relaxed_in": "r²SCAN+rVV10", "starting_structure": "a calculated one from the Alexandria database"}, "ground_state": {"method": "r²SCAN+rVV10", "program": "our DFT code", "energy_above_hull_meV_per_atom": 8, "magnetic_order": "none"}, "notes_on_the_results": {"notes": ["Part of Zr 4d lies far down, among the s bands, which pull its lower mark down to −9.7 eV, and can pull its centre too, which comes out at −2.94 eV, so neither is given as a value.", "The highest energy at which Rb 4p holds most of the states is −9.76 eV, and the next band begins 5.80 eV above that."]}, "run_times": {"this_property": ["Our DFT code, r²SCAN+rVV10 single point with density of states (9 atoms, 5×5×5 k-mesh, 10×10×10 k-mesh for the density of states): 37 s on 16 vCPUs (Intel Xeon)."]}}